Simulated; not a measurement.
{"formula": "(NH4)2InF5", "space_group": "C2/c", "property": "spin–orbit splittings at the band edges", "method": {"name": "r²SCAN with spin–orbit coupling", "program": "dft", "known_error": "In our tests on 11 semiconductors with no atom heavier than tellurium, r²SCAN's split-off energies were typically 5% under the measured ones (in Carrier and Wei, arXiv:cond-mat/0403409), while its gaps are usually too narrow, and its spin splittings have had only one test against measurement (Sakano et al., arXiv:1205.3005)."}, "notes": ["The bands, and so the gap, were made self-consistent with spin–orbit coupling, with no atom moved.", "The crystal has an inversion, which with time reversal keeps every level twofold, so no band's spins are split.", "Coordinates of k are in the reciprocal axes of the conventional cell.", "The remaining notes are on the crystal's structure and ground state.", "The gap in r²SCAN+rVV10 is typically 20 to 30% too narrow, by our tests."], "structure": {"cell": {"a": 11.163, "b": 6.794, "c": 7.814, "beta": 94.56}, "sites": [["N", "8f", 0.1676, 0.4952, 0.1794], ["H", "8f", 0.1128, 0.3991, 0.2382], ["H", "8f", 0.1187, 0.4023, 0.6058], ["H", "8f", 0.2187, 0.4187, 0.0978], ["H", "8f", 0.2253, 0.4402, 0.7729], ["In", "4a", 0, 0, 0], ["F", "4e", 0, 0.8771, 0.25], ["F", "8f", 0.0654, 0.2669, 0.4244], ["F", "8f", 0.1724, 0.1026, 0.0566]], "relaxed_in": "r²SCAN+rVV10", "starting_structure": "a calculated one from the Open Quantum Materials Database"}, "values": {"r²SCAN_gap_without_the_coupling_eV": 5.92, "r²SCAN_gap_with_the_coupling_eV": 5.92, "valence_top_at": "zone-boundary point k = (1, 0, 0)", "conduction_bottom_at": "Γ", "valence_spin_splitting_meV": 0, "valence_spin_splitting_coefficient_α_eV_Å": 0, "conduction_spin_splitting_meV": 0, "conduction_spin_splitting_coefficient_α_eV_Å": 0}, "ground_state": {"method": "r²SCAN+rVV10", "program": "dft", "energy_above_hull_meV_per_atom": 0, "magnetic_order": "none"}, "notes_on_the_results": {"notes": ["Without the coupling, neither edge is a threefold level that lies clear of the other bands, so no split-off energy is given."]}, "run_times": {"this_property": ["r²SCAN single point (32 atoms, 36 k-points): 12 s on 4 vCPUs (Intel Xeon).", "r²SCAN single point (32 atoms, 144 k-points): 13 s on 16 vCPUs (Intel Xeon).", "r²SCAN single point with band energies, 2 runs (32 atoms, 36 k-points): 7 s (bands at 10 k-points) and 10 s (bands at 77 k-points) on 16 vCPUs (Intel Xeon).", "r²SCAN+SOC single point with band energies (32 atoms, 36 k-points, with a search for the band edges over many further k-points): 17 s on 16 vCPUs (Intel Xeon).", "Together these used 13 vCPU-minutes."]}}